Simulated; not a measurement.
{"formula": "PuTe2", "space_group": "P4/nmm", "property": "relaxed structure and formation energy", "method": {"name": "r²SCAN+rVV10", "program": "dft", "known_error": "On compounds of Pa to Cm in our tests, with or without rVV10, it missed over 50 measured formation enthalpies by 0.07 to 0.08 eV per atom and 147 volumes by 2.2% on average."}, "notes": ["A learned potential took the relaxation's first steps, and DFT finished it. No distortion of lower symmetry was looked for, except any that an order of spins or orbitals brings, so the crystal may be unstable against one.", "The values with spin–orbit coupling rest on a further run, with no atom moved and the spins started along c. All the others leave it out. With Pa to Cm we haven't tested the coupling's effect on the formation energy against measurement, and it can differ much between functionals and between programs.", "The hull is built from a list of measured and predicted phases of these elements, in the same method. Most of those were relaxed by a learned potential and then loosely by DFT, which in a few left the potential's cell as it was.", "In our tests the cohesive energies of Th to Cm missed by up to 1 eV per atom.", "The density takes Pu's mass number as 244.", "The states at the Fermi level are averaged over about 0.1 eV.", "A label such as Te1 counts that element's sites, in the structure's order.", "A partly filled 5f shell has several states in r²SCAN, and a calculation can end in one that is up to 0.1 eV per atom above the lowest, with another gap and another ranking of the magnetic orders. In our tests, r²SCAN's volumes for metals with moments on plutonium ran from 6% too small to 10% too large.", "The moments on plutonium are the spins alone, without the orbital moment, which opposes the spin and is usually as large or larger. The real moments on plutonium, and their order, may be quite different, and in many such metals they vanish. With five 5f electrons plutonium's real moment is about 1 μB at most, and with six it is zero, so a larger spin here doesn't mean a larger real moment.", "Plutonium has no stable isotope, so this crystal is radioactive.", "DFT can miss strong correlation in the 5f bands of plutonium, so the real states at the Fermi level may be quite different.", "r²SCAN+rVV10 can give a metal moments that are too large, or that the real one lacks, and can choose the wrong order."], "structure": {"origin_choice": 2, "cell": {"a": 4.446, "c": 9.024}, "sites": [["Pu", "2c", 0.25, 0.25, 0.277], ["Te", "2a", 0.75, 0.25, 0], ["Te", "2c", 0.25, 0.25, 0.6363]], "relaxed_in": "r²SCAN+rVV10", "before_relaxation": {"source": "a calculated one from the Materials Project", "space_group": "P4/nmm", "origin_choice": 2, "cell": {"a": 4.474, "c": 9.049}, "sites": [["Pu", "2c", 0.25, 0.25, 0.275], ["Te", "2a", 0.75, 0.25, 0], ["Te", "2c", 0.25, 0.25, 0.6358]]}}, "values": {"formation_energy_eV_per_atom": -1.24, "energy_above_hull_meV_per_atom": 0, "cohesive_energy_eV_per_atom": 4.14, "band_gap_eV": 0.0, "states_at_fermi_level_per_eV_per_atom": 0.96, "unenhanced_sommerfeld_coefficient_mJ_per_K2_per_mol_of_atoms": 2.27, "density_g_per_cm3": 9.29, "volume_Å3_per_atom": 29.73, "magnetic_order": "ferromagnetic", "kind_of_order_is_decided_in_this_method": true, "net_moment_μB_per_formula_unit": 5.14, "formation_energy_with_spin_orbit_eV_per_atom": -1.195, "band_gap_with_spin_orbit_eV": 0.0, "states_at_fermi_level_with_spin_orbit_per_eV_per_atom": 0.95, "dimensions_of_bonding": 3, "is_polar": false, "nearest_neighbours_Å": {"Te–Te": 3.14, "Pu–Te": 3.24}, "neighbours": {"Pu": "9 Te (5 at 3.24 and 4 at 3.35 Å)", "Te1": "4 Te at 3.14 Å and 4 Pu at 3.35 Å", "Te2": "5 Pu at 3.24 Å"}, "lowest_mixture_of_other_formulas": [{"formula": "Pu2Te5", "space_group": "Cmcm", "share_of_atoms": 0.583, "formation_energy_eV_per_atom": -1.08, "structure_is_by_analogy": true}, {"formula": "Pu2Te3", "space_group": "Pnma", "share_of_atoms": 0.417, "formation_energy_eV_per_atom": -1.416, "structure_is_by_analogy": true}], "energy_above_that_mixture_meV_per_atom": -20}, "notes_on_the_results": {"notes": ["Through its 9 Te, Pu shares faces with 4 Pu, edges with 8 Pu, and corners with 4 Pu.", "The formation energy is relative to distorted δ-Pu (not its usual form, antiferromagnetic in r²SCAN+rVV10, unlike the real metal) and trigonal Te.", "An estimate puts this formula's other structure higher. It rests on a stored DFT result in the DFT code's r²SCAN, shifted by a fit to the scale of the DFT code's r²SCAN+rVV10. Only the shift depends on a structure that a learned potential relaxed. The nearest is in space group Immm, and is estimated to lie about 10 meV per atom higher.", "The relaxed crystal is itself among the listed phases, one from the Materials Project, and the Materials Project or the COD lists a sample in its space group."]}, "run_times": {"relaxation_and_ground_state": ["r²SCAN+rVV10 single point, 12 runs (6 atoms, spin-polarised): from 17 s to 77 s (both of those: 100 k-points, light settings) on 4 vCPUs (AMD EPYC), summing to 7.3 min.", "r²SCAN+rVV10 single point, 9 runs (spin-polarised): from 14 s (12 atoms, 196 k-points, light settings) to 14 min (24 atoms, 216 k-points) on 16 vCPUs (AMD EPYC), summing to 24 min.", "r²SCAN+rVV10 relaxation, 5 runs (spin-polarised): from 54 s (6 atoms, 216 k-points, 6 steps) to 39 min (24 atoms, 216 k-points, 5 steps) on 16 vCPUs (AMD EPYC), summing to 44 min.", "r²SCAN+rVV10 single point with band energies (6 atoms, 864 k-points, bands at 126 k-points, spin-polarised): 35 s on 16 vCPUs (AMD EPYC).", "r²SCAN+rVV10 single point with density of states (6 atoms, 128 k-points, 1,024-point k-mesh for the density of states, spin-polarised): 13 s on 16 vCPUs (AMD EPYC).", "r²SCAN+rVV10+SOC single point with density of states (6 atoms, 128 k-points, 1,024-point k-mesh for the density of states): 1.8 min on 16 vCPUs (AMD EPYC).", "Together these used 19 vCPU-hours."]}}